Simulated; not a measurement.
{"formula": "KSiBO4", "space_group": "P31c", "property": "refractive index and optical absorption", "method": {"name": "r²SCAN by independent particles, moved to HSE06's gap, without excitons, local fields, phonons or spin–orbit coupling", "program": "dft", "known_error": "In our tests on 54 crystals with direct gaps over 1.2 eV, it missed the refractive index measured below the gap by 3% on average, while Abbe numbers were about a quarter too high, and absorption near the edge was often only half the measured."}, "notes": ["The onsets share the error of HSE06's gap. In our tests on 19 crystals other than halides to which it gave over 6 eV, HSE06 missed the measured gap, mostly an edge of absorption, by 0.65 eV on average, and was usually too narrow.", "The remaining notes are on the crystal's structure and ground state.", "The gap in r²SCAN is typically 20 to 30% too narrow, by our tests."], "values": {"refractive_index_at_long_wavelengths": 1.58, "electronic_permittivity": 2.49, "refractive_index_at_589_nm": 1.59, "birefringence_at_long_wavelengths": 0.003, "birefringence_at_589_nm": 0.002, "abbe_number": 93, "onset_of_direct_absorption_at_1_per_μm_eV": 8.91, "onset_above_band_gap_eV": 1.6, "onset_of_direct_absorption_at_10_per_μm_eV": 9.37, "direct_absorption_at_589_nm_per_μm": 0, "efficiency_of_an_ideal_solar_cell_0.5_μm_thick_by_direct_absorption_percent": 0.0}, "structure": {"cell": {"a": 4.811, "c": 8.133}, "sites": [["K", "2a", 0, 0, 0], ["Si", "2b", "1/3", "2/3", 0.2017], ["B", "2b", "1/3", "2/3", 0.8215], ["O", "2b", "1/3", "2/3", 0.0033], ["O", "6c", 0.0183, 0.4109, 0.764]], "relaxed_in": "r²SCAN", "starting_structure": "a calculated one, made by putting other elements into a structure from the Materials Project or the Crystallography Open Database and relaxing it with the learned potential PET-OMat"}, "ground_state": {"method": "r²SCAN", "program": "dft", "energy_above_hull_meV_per_atom": 25, "magnetic_order": "none"}, "notes_on_the_results": {"notes": ["Every transition is moved up by 1.21 eV, which makes the least direct gap 7.31 eV, as in HSE06. That is also its band gap.", "The transition across r²SCAN's least direct gap, at Γ, is weak: its Kane energy 2|p|²/m is 0.04 eV, as a mean over polarisations (0.06 across c and 0.00 along c). That is summed over the 2 transitions within about 0.03 eV of the lowest. The first transition at that point whose mean Kane energy is 1 eV or more lies 1.67 eV higher.", "Direct absorption that is under 1 per μm, but can still matter in a thick piece, begins at the least direct gap of 7.31 eV.", "Some polarisation reaches 1 per μm at 8.87 eV, and at 8.97 eV all of them do, a spread of 0.10 eV. By axis, it is first reached at 8.87 eV across c and 8.97 eV along c.", "Up to 14 eV, the mean ε₂, smoothed by 0.1 eV, has peaks of 2.8 at 10.8 eV and 3.1 at 11.7 eV."]}, "run_times": {"this_property": ["HSE06 single point with band energies (14 atoms, 48 k-points, bands at 2 k-points): 23 s on 16 vCPUs (Intel Xeon).", "r²SCAN single point with independent-particle optics (14 atoms, 144 k-points, 81 bands, k·p interpolation between the k-points): 65 s on 4 vCPUs (Intel Xeon).", "r²SCAN single point with independent-particle optics (14 atoms, 144 k-points, 1 k-point for the optics, 27 empty bands): 22 s on 4 vCPUs (Intel Xeon).", "Together these used 12 vCPU-minutes."]}}